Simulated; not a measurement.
{"formula": "ScInS2", "space_group": "R-3m", "property": "Seebeck coefficient against doping and temperature", "of": {"carriers": "electrons"}, "method": {"name": "Boltzmann equation at a constant relaxation time, on r²SCAN's bands with spin–orbit coupling", "program": "The DFT code and BoltzTraP2 26.3.1", "known_error": "In our tests on 18 doped crystals with gaps under 1 eV in r²SCAN, it missed 76 measured coefficients by 24 μV/K in the median, and nine in ten by under 100."}, "notes": ["The undoped values hang on the gap, and the coefficient above all on the assumption that electrons and holes have the same relaxation time. At 300 K they hold only for a perfect crystal, since a real one's defects can outnumber so few carriers.", "Each mass is that of one parabolic band with as many electrons and the same conductivity or Seebeck coefficient. Those are of the electrons alone, and count the undoped crystal's own among them.", "The values without an axis are for grains of all orientations side by side.", "While one sign of carrier conducts, the coefficient depends on how the relaxation time changes with energy, and not on its length. The second set of values has scattering in proportion to the density of states, which in doped crystals missed measurements by more, nearly always falling short, and sometimes had the wrong sign.", "Doping only moves the Fermi level in the static crystal's bands, which is crude at 10²¹ per cm³. Phonon drag and polarons are left out, and whether the crystal can be so doped or so heated isn't calculated."], "caution": "Some of these results are doubtful; see the notes after them.", "values": {"net_doping_per_cm3": [1e+18, 1e+19, 1e+20, 1e+21], "seebeck_coefficient_microvolt_per_K": {"300 K": [-576, -379, -190, -65], "600 K": [-571, -473, -280, -116], "900 K": [60, -401, -335, -158]}, "seebeck_coefficient_with_scattering_by_density_of_states_microvolt_per_K": {"300 K": [-530, -334, -149, -28], "600 K": [-45, -407, -223, -66], "900 K": [362, 108, -257, -97]}, "seebeck_coefficient_by_axis_microvolt_per_K": {"a": {"300 K": [-582, -384, -196, -73], "600 K": [-637, -485, -292, -126], "900 K": [-184, -484, -349, -170]}, "c": {"300 K": [-564, -367, -177, -36], "600 K": [-421, -440, -248, -74], "900 K": [287, -192, -287, -108]}}, "conductivity_over_relaxation_time_1e18_per_ohm_m_s": {"300 K": [0.033, 0.33, 3.3, 31], "600 K": [0.035, 0.32, 3.2, 30], "900 K": [0.24, 0.36, 3.0, 28]}, "conductivity_over_relaxation_time_by_axis_1e18_per_ohm_m_s": {"a": {"300 K": [0.033, 0.33, 3.4, 37], "600 K": [0.037, 0.35, 3.5, 36], "900 K": [0.17, 0.39, 3.5, 35]}, "c": {"300 K": [0.032, 0.32, 3.1, 21], "600 K": [0.032, 0.27, 2.6, 18], "900 K": [0.37, 0.31, 2.1, 15]}}, "undoped_seebeck_coefficient_microvolt_per_K": {"300 K": 475, "600 K": 224, "900 K": 144}, "undoped_seebeck_coefficient_with_scattering_by_density_of_states_microvolt_per_K": {"300 K": 996, "600 K": 521, "900 K": 361}, "undoped_seebeck_coefficient_by_axis_microvolt_per_K": {"a": {"300 K": 15, "600 K": -62, "900 K": -83}, "c": {"300 K": 775, "600 K": 431, "900 K": 323}}, "undoped_conductivity_over_relaxation_time_1e18_per_ohm_m_s": {"300 K": 2e-05, "600 K": 0.02, "900 K": 0.26}, "undoped_conductivity_over_relaxation_time_by_axis_1e18_per_ohm_m_s": {"a": {"300 K": 1.2e-05, "600 K": 0.013, "900 K": 0.17}, "c": {"300 K": 3.7e-05, "600 K": 0.035, "900 K": 0.43}}, "undoped_carriers_of_each_sign_per_cm3": {"300 K": 160000000000000.0, "600 K": 1.7e+17, "900 K": 2.3e+18}, "fermi_level_above_the_conduction_band_bottom_eV": {"300 K": [-0.11, -0.05, 0.02, 0.18], "600 K": [-0.27, -0.15, -0.02, 0.16], "900 K": [-0.38, -0.28, -0.1, 0.13]}, "conductivity_mass_in_electron_masses": {"300 K": [0.86, 0.86, 0.86, 0.9], "600 K": [0.88, 0.88, 0.88, 0.93], "900 K": [0.93, 0.93, 0.93, 0.99]}, "seebeck_mass_in_electron_masses": {"300 K": [1.9, 1.9, 1.9, 2.2], "600 K": [2.0, 2.0, 2.0, 2.1], "900 K": [2.1, 2.1, 2.1, 2.2]}, "highest_power_factor_over_relaxation_time_1e10_W_per_m_K2_s": {"300 K": null, "600 K": 41, "900 K": 71}, "doping_at_that_power_factor_per_cm3": {"300 K": null, "600 K": 9e+20, "900 K": 1e+21}, "seebeck_coefficient_at_that_power_factor_microvolt_per_K": {"300 K": null, "600 K": -125, "900 K": -158}, "with_a_coefficient_of_at_least_100_microvolt_per_K": {"highest_power_factor_over_relaxation_time_1e10_W_per_m_K2_s": {"300 K": 13}, "doping_at_that_power_factor_per_cm3": {"300 K": 3e+20}, "seebeck_coefficient_at_that_power_factor_microvolt_per_K": {"300 K": -117}}, "gap_of_these_bands_eV": 0.61}, "structure": {"cell": {"a": 3.753, "c": 22.289}, "sites": [["Sc", "3a", 0, 0, 0], ["In", "3b", 0, 0, 0.5], ["S", "6c", 0, 0, 0.2691]], "relaxed_in": "r²SCAN", "starting_structure": "a calculated one from the Alexandria database"}, "ground_state": {"method": "r²SCAN", "program": "dft", "energy_above_hull_meV_per_atom": 49, "magnetic_order": "none"}, "notes_on_the_results": {"notes": ["The undoped crystal's own electrons and holes change the coefficient by 10 μV/K or more up to 10¹⁸ per cm³ at 600 K and up to 10¹⁹ at 900 K, and the second set's often at heavier doping and lower temperature too. Those values, of which some even have their sign reversed, hang on the gap, and on giving electrons and holes the same relaxation time. r²SCAN usually makes a gap too narrow. HSE06 gives these bands a gap of 0.82 eV.", "The bands have a gap of 0.61 eV, against a gap of 0.62 eV without spin–orbit coupling.", "Within 0.3 eV of their bottom, the conduction bands have minima at the zone-boundary point k = (0, 0.5, 1) (3 valleys). Here k is in the reciprocal axes of the conventional cell. Valleys with a barrier of under 15 meV between them count as one. Where two bands cross, the interpolation can make the crossing look like a valley.", "The sums count the calculated bands' states within 1.2 eV of the band edges, with BoltzTraP2's limit on the Fermi function's argument (fd._FD_XMAX) set to 60. For the second set, our script finds the mean squared velocity at each energy in bins of 0.005 meV, on up to eight randomly shifted k-meshes.", "BoltzTraP2 interpolated the bands from 282 k-points that symmetry leaves distinct, and misses further points near the edges by about 1 meV. As a check, the sums were repeated with those further points in the interpolation, with other random shifts. That changes the given tables of Seebeck coefficients and conductivities by 1% or less, with a coefficient's size taken as at least 86 μV/K and at most 500. Any that it changes by over 10%, or doesn't give, is null, as is an axis's coefficient wherever its conductivity is. So is any mass or power factor that rests on one, or itself changes by over 10%, or whose best doping isn't settled.", "The highest power factor is sought among the dopings of 10¹⁷ to 10²¹ per cm³ that give the coefficient the carriers' own sign, and leave the Fermi level within 0.5 eV of the gap. At 900 K it is still rising at one of those limits.", "The remaining notes are on the crystal's structure and ground state.", "Another structure of this formula, one built by analogy with a form of TlScS₂, in space group P6_3/mmc, lies 7 meV per atom below the crystal.", "At its size, the gap in r²SCAN is typically 20 to 40% too narrow, by our tests, and can be under half the real one."]}, "run_times": {"this_property": ["r²SCAN+SOC single point with band energies, 2 runs (4 atoms, 242 k-points): 12 s (bands at 50 k-points) and 12 s (bands at 34 k-points) on 4 vCPUs (AMD EPYC).", "r²SCAN+SOC single point with band energies, 2 runs (4 atoms, 242 k-points): 7 s (bands at 127 k-points) and 7 s (bands at 111 k-points) on 16 vCPUs (AMD EPYC).", "BoltzTraP2, band interpolation and Boltzmann transport, 2 runs (4 atoms, 3 bands): 23 s (322 irreducible k-points) and 24 s (282 irreducible k-points) on 4 vCPUs (AMD EPYC).", "BoltzTraP2, band interpolation and search for valleys (4 atoms, 3 bands, 282 irreducible k-points): 12 s on 4 vCPUs (Intel Xeon).", "Together these used 9.3 vCPU-minutes."]}}